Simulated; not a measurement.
{"formula": "LiVSi2O6", "space_group": "P2_1/c", "property": "relaxed structure and formation energy", "method": {"name": "r²SCAN+U (U = 1 eV on V)", "program": "dft", "known_error": "On oxides and halides with a U in our tests, it missed measured formation enthalpies by 0.03 eV per atom and volumes by 1% on average. Its competing phases and elements may have used any of our builds. Put on one zero, their energies agreed within 0.13 meV per atom in nine of ten, but about one magnetic run in fifty ended in another state."}, "notes": ["A learned potential took the relaxation's first steps, and DFT finished it. No distortion of lower symmetry was looked for, except any that an order of spins or orbitals brings, so the crystal may be unstable against one.", "The hull is built from a list of measured and predicted phases of these elements, in the same method. Most of those were relaxed by a learned potential and then loosely by DFT, which in a few left the potential's cell as it was.", "The energies of the metals with a U, and of O₂, F₂ and Cl₂, each have a shift that is fitted to measured formation enthalpies.", "A label such as Si1 counts that element's sites, in the structure's order.", "The formation energy is relative to bcc Li, V's fitted energy, diamond Si and O₂'s fitted energy.", "In our tests on oxides, the gap in r²SCAN with a U missed measured ones by 0.5 eV on average, and was about as often too wide as too narrow.", "r²SCAN+U can choose the wrong magnetic order, or give one to a crystal that really has none."], "caution": "Some of these results are doubtful; see the notes after them.", "values": {"formation_energy_eV_per_atom": -2.896, "energy_above_hull_meV_per_atom": 0, "band_gap_eV": 1.81, "gap_is_direct": false, "least_direct_gap_eV": 1.82, "density_g_per_cm3": 3.38, "volume_Å3_per_atom": 10.3, "magnetic_order": "antiferromagnetic", "kind_of_order_is_decided_in_this_method": true, "net_moment_μB_per_formula_unit": 0.0, "dimensions_of_bonding": 3, "is_polar": false, "nearest_neighbours_Å": {"Si–O": 1.6, "V–O": 1.92, "Li–O": 2.03}, "neighbours": {"Li": "7 O (5 at 2.03 to 2.32 and 2 at 2.82 to 2.87 Å) and 1 Si at 2.83 Å", "V": "6 O at 1.92 to 2.09 Å [VO₆ octahedron, angles 83 to 97°]", "Si1 and Si2": "4 O at 1.60 to 1.64 Å [SiO₄ tetrahedron, angles 104 to 117°]", "O1": "2 Si at 1.63 and 1.64 Å (139° apart) and 1 Li at 2.32 Å", "O2 and O5": "1 Si at 1.60 Å, 1 V at 1.92 to 1.93 Å and 1 Li at 2.09 to 2.16 Å", "O3 and O4": "1 Si at 1.63 to 1.64 Å, 1 Li at 2.03 Å and 2 V at 2.08 to 2.09 Å", "O6": "2 Si at 1.63 and 1.64 Å (139° apart) and 2 Li at 2.82 and 2.87 Å"}, "shortest_distances_of_other_pairs_Å": {"Li–V": 2.98, "Si–Si": 3.06, "V–V": 3.1, "V–Si": 3.25}, "lowest_mixture_of_other_formulas": [{"formula": "Li2Si2O5", "space_group": "Ccc2", "share_of_atoms": 0.45, "formation_energy_eV_per_atom": -2.916, "structure_is_from": "the Materials Project"}, {"formula": "V2SiO5", "space_group": "Fddd", "share_of_atoms": 0.4, "formation_energy_eV_per_atom": -2.754, "structure_is_from": "Alexandria"}, {"formula": "SiO2", "space_group": "P3_221", "share_of_atoms": 0.15, "formation_energy_eV_per_atom": -3.12, "structure_is_from": "the Materials Project"}], "energy_above_that_mixture_meV_per_atom": -15}, "measured": ["Measured at 113 K: a = 9.281 Å, b = 8.589 Å, c = 5.275 Å and β = 103.10° (Ishii et al., Journal of Solid State Chemistry, 2016; COD 1560638). The relaxed volume is 0.6% larger. In the measured cell, the relaxed fractional coordinates put every atom within 0.04 Å of its measured place.", "Measured: volume 10.24 Å³/atom (113 K, diffraction)."], "structure": {"cell": {"a": 9.31, "b": 8.609, "c": 5.281, "beta": 103.14}, "sites": [["Li", "4e", 0.2489, 0.0085, 0.0153], ["V", "4e", 0.2503, 0.6556, 0.018], ["Si", "4e", 0.0491, 0.16, 0.2652], ["Si", "4e", 0.4505, 0.1602, 0.7058], ["O", "4e", 0.1089, 0.2308, 0.0204], ["O", "4e", 0.1202, 0.5095, 0.8058], ["O", "4e", 0.1309, 0.6649, 0.3053], ["O", "4e", 0.369, 0.6632, 0.7268], ["O", "4e", 0.3736, 0.5037, 0.2341], ["O", "4e", 0.3954, 0.2215, 0.4068]], "relaxed_in": "r²SCAN+U (U = 1 eV on V)", "before_relaxation": {"source": "a measured one from the Crystallography Open Database", "space_group": "P2_1/c", "cell": {"a": 9.281, "b": 8.589, "c": 5.275, "beta": 103.1}, "sites": [["Li", "4e", 0.2494, 0.0126, 0.013], ["V", "4e", 0.2502, 0.6558, 0.016], ["Si", "4e", 0.0486, 0.1598, 0.268], ["Si", "4e", 0.451, 0.1598, 0.7068], ["O", "4e", 0.1088, 0.2318, 0.0241], ["O", "4e", 0.1187, 0.5101, 0.8061], ["O", "4e", 0.1321, 0.6654, 0.3022], ["O", "4e", 0.3677, 0.6637, 0.7265], ["O", "4e", 0.376, 0.5055, 0.2314], ["O", "4e", 0.3948, 0.2246, 0.4105]]}}, "notes_on_the_results": {"notes": ["Through its 7 O, Li shares edges with 3 V and 3 Si, and corners with 2 Li and 4 Si. Through its 6 O, V shares edges with 3 Li and 2 V, and corners with 6 Si. Through its 4 O, Si1 shares an edge with 1 Li, and corners with 2 Li, 3 V and 2 Si (Si–O–Si 139°). Through its 4 O, Si2 shares edges with 2 Li, and corners with 2 Li, 3 V and 2 Si (Si–O–Si 139°).", "Another structure of this formula, a measured one (COD 1560637) in space group C2/c, lies 1 meV per atom above the crystal, which counts as a tie, and has nearly the same volume.", "The relaxed crystal is itself among the listed phases, one from the Materials Project, and the Materials Project or the COD lists a sample in its space group.", "Occupations of the d shells' natural orbitals, out of 1 for each spin, with U = 1 eV on V: V, majority 0.99 × 2, 0.26, 0.20, 0.13 and minority 0.22, 0.19, 0.10, 0.07, 0.06.", "The electrons with a U may settle in several states, and this is the lowest that a search found in this cell.", "The band gap is indirect, from the zone-boundary point k = (0.5, 0, 0) to Γ. The least direct gap lies at Γ. Here k is in the reciprocal axes of the conventional cell."]}, "run_times": {"relaxation_and_ground_state": ["The learned potential PET-OMat, first guess at the structure, which DFT may not use (40 atoms): 13 s on 4 vCPUs (AMD EPYC).", "r²SCAN+U single point, 20 runs (spin-polarised): from 11 s (40 atoms, 24 k-points, light settings) to 69 s (40 atoms, 112 k-points) on 16 vCPUs (AMD EPYC), summing to 7.4 min.", "r²SCAN+U single point (40 atoms, 24 k-points, light settings): 22 s on 4 vCPUs (AMD EPYC).", "r²SCAN+U search for the lowest filling of the orbitals, 2 runs (40 atoms, 6 k-points, spin-polarised, light settings): 30 s to 5.0 min each on 4 vCPUs (AMD EPYC).", "r²SCAN+U relaxation, 2 runs (40 atoms, 24 k-points, spin-polarised): 28 s (6 steps) and 36 s (5 steps) on 16 vCPUs (AMD EPYC).", "r²SCAN+U single point with band energies, 2 runs (40 atoms, 112 k-points, spin-polarised): 61 s (bands at 66 k-points) and 64 s (bands at 22 k-points) on 16 vCPUs (AMD EPYC).", "Together these used 3.2 vCPU-hours."]}}